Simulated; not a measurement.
{"title": "CF₄ breaking its C–F bond, on bare tetragonal SrTiO₃(001), SrO-ended", "sort": "an etchant's dissociation", "process": "chemical etching, by neutral molecules or atoms in a vacuum, with no ions, light or solvent", "equation": "the surface + CF₄(g) → CF₃ (on 1 O and 1 Sr) + F (on 4 Sr and 1 Ti), with the surface's Ti57–O89, Sr81–O89 and Sr86–O89 parted, where F98 has taken O89's site", "notation": "A star marks an atom that is bound to the rest of the solid, a dot a dangling bond, and (g) one molecule or atom in the gas.", "surface": "bare tetragonal SrTiO₃(001), SrO-ended.", "molecules": ["CF₄, carbon tetrafluoride"], "series": [{"series": "A molecule breaks one of its bonds on a bare surface (the surface: bare tetragonal SrTiO₃(001), SrO-ended)", "what_changes": "the etchant", "here": "CF₄"}, {"series": "A molecule breaks one of its bonds on a bare surface (the etchant: CF₄)", "what_changes": "the surface and its site", "here": "bare tetragonal SrTiO₃(001), SrO-ended"}], "method": {"slab": "The slab was cut from the bulk crystal, with 5 planes, of which the lowest 2 are held. Its back is bare and relaxed. For this record DFT relaxed all but the 40 held atoms of the slab's 96 (Sr₂₄Ti₁₆O₅₆), in a periodic cell of 11.00 by 11.00 Å at 90° (1.21 nm²) that is 25 Å high.", "dft": "Plane-wave PAW DFT, with a cutoff of 570 eV (around which the plane waves fade out), a 2×2 mesh of k-points shifted from Γ by 0.5 and 0.5 of a step, Gaussian smearing of 0.01 eV and a dipole correction. Each gas is one molecule in a box, at the same cutoff. Structures were converged on r²SCAN+rVV10's own forces, to 0.03 eV/Å unless a doubt says otherwise, by our optimiser, in which a learned potential only chooses the next point. Each energy is then a single point with a search for lower electronic states, magnetic ones included. The values in HSE06-D3(BJ), rev-vdW-DF2, RPBE and ωB97M-V are such single points on r²SCAN+rVV10's structures, and not those methods' own minima or saddles. RPBE has no dispersion term, so can put a state that dispersion binds, as it does a large adsorbed molecule, far too high.", "search": "Paths were searched with the potential PET-MAD (PET-MAD-S 1.6, learned from r²SCAN without spin), with D3(BJ) added. From 1 choice of reacting atoms it relaxed 94 poses with the bonds half made, tried to climb from 0 of them to saddles, and drove the bonds from 10 other starts, and found 7 paths, repeats included. 2 of the lowest paths were then tried in DFT. The record gives one that runs downhill from the gas if there is one, and otherwise the lowest, preferring those without side reactions. Each saddle has a negative curvature in DFT, and was followed down on both sides. A lower path, or another reaction altogether, may exist. Any barrier between the gas and the path's start wasn't searched for in DFT. Beside those counts, a second search from 20 new starts, with another learned potential, offered DFT no further path. The lowest product was sought from poses of the whole gas, and then by 624 relaxations in another learned potential, with the fragments set down at random sites or as in like cases' products. DFT relaxed 6 of the forms that those searches gave. The times that are listed leave out those searches' runs on the potentials.", "zero_point_terms": "They are harmonic, from the vibrations of 11 atoms at and around the reacting bonds, with all the others held.", "warnings": "The optimiser's points go through the program's interface for dynamics, which can warn of a trajectory's energy whenever the search jumps to an unrelated structure. A real change of electronic state at a given structure shows against its single point, and is then listed as a doubt."}, "known_errors": ["This sort of step hasn't been checked against measurements. Where 17 saddles from the same search were set against experiments, mostly for small molecules on silicon and metals, r²SCAN+rVV10's energy from the gas was off by 0.38 eV on average (70% of their mean size), and too low in 16.", "In a random 44 steps with a whole barrier, a harder search from another seed moved that by a mean 0.04 eV (3%), and lowered no highest saddle by over 0.05 eV, but in two it found only a barrier 0.3 or 0.5 eV (5 or 48%) higher. Of eight with a partial or stray path, it lowered one by 1.05 eV (75% of those barriers' mean). Of 11 with no barrier, it gave a saddle in one. ", "Energies are electronic ones, extrapolated to no smearing, with no zero-point, thermal or entropy terms and no spin–orbit coupling. They hold for this slab and coverage, and the slab's size wasn't varied for this case.", "The usual search tries only some starts, at nearby pairs of sites, so for a dissociation it can miss a much easier route, such as an attack from another side or by a farther atom."], "doubts": ["This slab is the plain cut of the crystal's low-temperature form, and leaves out any reconstruction of the real face."], "reacting_bonds": {"mechanism_searched": "One C–F bond parts. The halves were drawn towards open atoms of the surface, but are free to end anywhere, or to part further.", "site_and_mechanism": "with F drawn to Sr and C to O", "bonds_to_break": ["F98–C97"], "pairs_that_the_search_drew_together": ["Sr81–F98", "O89–C97"]}, "outcome": "One saddle was found on the path. The lowest product found with no other bond of the gas parted, no halogen in an anion's site and no new bond between anions is CF₃ (on 1 O and 3 Sr) + F (on 2 Sr). DFT also met a lower product, in which F98 has taken O89's site, for a reaction energy of -3.42 eV in r²SCAN+rVV10.", "values": [{"quantity": "barrier", "definition": "The energy of the saddle less that of the path's start.", "eV": {"r²SCAN+rVV10": 1.53, "HSE06-D3(BJ)": 1.8, "rev-vdW-DF2": 1.44, "RPBE": 1.79, "ωB97M-V": 1.7}, "agreement": "The slab's 4 methods with dispersion span 0.36 eV, or 24% of r²SCAN+rVV10's value.", "zero_point_term_to_add_eV": {"r²SCAN+rVV10": -0.08}}, {"quantity": "saddle's energy from the gas", "definition": "The energy of the saddle less that of the reactants apart. It's negative where the saddle lies below the gas's level.", "eV": {"r²SCAN+rVV10": 1.23, "HSE06-D3(BJ)": 1.53, "rev-vdW-DF2": 1.23, "RPBE": 1.88, "ωB97M-V": 1.42}, "agreement": "The slab's 4 methods with dispersion agree on the sign, and span 0.30 eV, or 24% of r²SCAN+rVV10's value. RPBE, without dispersion, has the same sign as r²SCAN+rVV10.", "zero_point_term_to_add_eV": {"r²SCAN+rVV10": -0.07}}, {"quantity": "reverse barrier", "definition": "The energy of the saddle less that of the path's end.", "eV": {"r²SCAN+rVV10": 4.58, "HSE06-D3(BJ)": 4.77, "rev-vdW-DF2": 4.41, "RPBE": 4.81, "ωB97M-V": 4.77}, "agreement": "The slab's 4 methods with dispersion span 0.36 eV, or 8% of r²SCAN+rVV10's value.", "zero_point_term_to_add_eV": {"r²SCAN+rVV10": -0.06}}, {"quantity": "largest rise", "definition": "Each method's own largest rise from one state to a later one, between the reactants and the products, among the states that it calculated. In r²SCAN+rVV10 it's from the path's start to the saddle.", "eV": {"r²SCAN+rVV10": 1.53, "HSE06-D3(BJ)": 1.8, "rev-vdW-DF2": 1.44, "RPBE": 1.88, "ωB97M-V": 1.7}, "agreement": "The slab's 4 methods with dispersion span 0.36 eV, or 24% of r²SCAN+rVV10's value.", "zero_point_term_to_add_eV": {"r²SCAN+rVV10": -0.08}}, {"quantity": "adsorption energy", "definition": "The energy of the path's start less that of the reactants apart. It's negative where the gas binds, before it reacts. Only places near the reacting sites were searched.", "eV": {"r²SCAN+rVV10": -0.3, "HSE06-D3(BJ)": -0.27, "rev-vdW-DF2": -0.21, "RPBE": 0.09, "ωB97M-V": -0.29}, "agreement": "The slab's 4 methods with dispersion agree on the sign, and span 0.09 eV, or 30% of r²SCAN+rVV10's value. RPBE, without dispersion, has the opposite sign to r²SCAN+rVV10.", "zero_point_term_to_add_eV": {"r²SCAN+rVV10": 0.02}}, {"quantity": "reaction energy", "definition": "The energy of the path's end less that of the reactants apart. It's negative where the step releases energy. The product is the minimum in which this path ends, and may not be the lowest.", "eV": {"r²SCAN+rVV10": -3.35, "HSE06-D3(BJ)": -3.24, "rev-vdW-DF2": -3.17, "RPBE": -2.93, "ωB97M-V": -3.35}, "agreement": "The slab's 4 methods with dispersion agree on the sign, and span 0.18 eV, or 5% of r²SCAN+rVV10's value. RPBE, without dispersion, has the same sign as r²SCAN+rVV10.", "zero_point_term_to_add_eV": {"r²SCAN+rVV10": -0.01}}, {"quantity": "reaction energy to the lowest product found, with no further reaction", "definition": "The energy of the same bond's splitting, to the lowest product of a separate search over sites and conformers, which a learned potential proposed and DFT relaxed. No path to that product was calculated. This case's series take this value. In it C97 is bonded to O89, F101, F99 and F100; F98 is bonded to Sr88 and Sr83. The lowest product also has Ti57–O89 and Sr83–O89 parted, which its energy includes. The path's own product is lower, but has reacted further.", "eV": {"r²SCAN+rVV10": -2.94, "HSE06-D3(BJ)": -2.86, "rev-vdW-DF2": -2.85, "RPBE": -2.62, "ωB97M-V": -2.87}, "agreement": "The slab's 4 methods with dispersion agree on the sign, and span 0.09 eV, or 3% of r²SCAN+rVV10's value. RPBE, without dispersion, has the same sign as r²SCAN+rVV10."}], "rate_constants": {"about": "log₁₀ of rates in s⁻¹ over one saddle at one site, by harmonic transition-state theory. Each takes its method's energies, and r²SCAN+rVV10's quantum vibrations of the atoms that the zero-point terms cover, with those under 50 cm⁻¹ raised to that. The spread is that of the methods with dispersion. It isn't the whole error, since tunnelling, other paths, anharmonic motion and the other atoms' entropy are left out. None is given where a barrier is too low for the theory, or from a molecule that the method binds by under 3kT. They haven't been checked against measurements, and aren't rates of growth or etching.", "tables": [{"of": "From the gas over the saddle. It's for a free site and an ideal gas at 1 Torr, and holds while adsorbed molecules mostly desorb again. None is given where they would mostly fill the site.", "rates": [{"celsius": 25, "log10_per_second": {"r²SCAN+rVV10": -18.4, "HSE06-D3(BJ)": -23.5, "rev-vdW-DF2": -18.5, "RPBE": -29.4, "ωB97M-V": -21.6}, "spread_in_decades": 5.1}, {"celsius": 250, "log10_per_second": {"r²SCAN+rVV10": -9.5, "HSE06-D3(BJ)": -12.4, "rev-vdW-DF2": -9.5, "RPBE": -15.8, "ωB97M-V": -11.3}, "spread_in_decades": 2.9}, {"celsius": 600, "log10_per_second": {"r²SCAN+rVV10": -4.5, "HSE06-D3(BJ)": -6.2, "rev-vdW-DF2": -4.5, "RPBE": -8.2, "ωB97M-V": -5.6}, "spread_in_decades": 1.7}]}, {"of": "From the path's start over the saddle. The molecule can desorb instead, so this doesn't rank gases by how readily they react.", "rates": [{"celsius": 25, "log10_per_second": {"r²SCAN+rVV10": -12.6, "HSE06-D3(BJ)": -17.1, "rev-vdW-DF2": -11.2, "RPBE": null, "ωB97M-V": -15.5}, "spread_in_decades": 5.9}, {"celsius": 250, "log10_per_second": {"r²SCAN+rVV10": -2.0, "HSE06-D3(BJ)": -4.6, "rev-vdW-DF2": -1.2, "RPBE": null, "ωB97M-V": -3.7}, "spread_in_decades": 3.4}, {"celsius": 600, "log10_per_second": {"r²SCAN+rVV10": 3.7, "HSE06-D3(BJ)": 2.2, "rev-vdW-DF2": null, "RPBE": null, "ωB97M-V": 2.7}}]}, {"of": "Backwards from the path's end over the saddle.", "rates": [{"celsius": 25, "log10_per_second": {"r²SCAN+rVV10": -64.2, "HSE06-D3(BJ)": -67.4, "rev-vdW-DF2": -61.3, "RPBE": -68.1, "ωB97M-V": -67.4}, "spread_in_decades": 6.1}, {"celsius": 250, "log10_per_second": {"r²SCAN+rVV10": -31.2, "HSE06-D3(BJ)": -33.0, "rev-vdW-DF2": -29.6, "RPBE": -33.4, "ωB97M-V": -33.1}, "spread_in_decades": 3.5}, {"celsius": 600, "log10_per_second": {"r²SCAN+rVV10": -13.7, "HSE06-D3(BJ)": -14.8, "rev-vdW-DF2": -12.7, "RPBE": -15.0, "ωB97M-V": -14.8}, "spread_in_decades": 2.1}]}]}, "states": {"about": "All of these are r²SCAN+rVV10's, unless a key names another method. An atom's number is its place in the cell, and a bonded neighbour is any atom within about 1.3 times the sum of the covalent radii, which at a saddle can be a mere contact. Energies count from the surface before the step, with any arriving gas far away. An imaginary wavenumber is from DFT's curvature along a direction that the optimiser's model gave, so its size is a lower limit. Stiff vibrations are the harmonic ones above 1300 cm⁻¹, of the atoms around the reacting bonds alone. A slab's gap and edges are those of the whole thin slab at its k-points, surface states and underside included, so they aren't the material's own. Those points omit Γ, so they can overstate even the slab's gap, and serve only to compare states. Where a molecule has no bound empty level, its LUMO is a state of its box. The dipole is the whole cell's, and is positive where its positive end is on top.", "in_order": [{"state": "the surface before the step", "is": "a minimum", "bonded_neighbours_Å": {"Sr81": "8 O at 2.56 to 2.76", "O89": "Ti57 1.92, Sr83 2.75, Sr86 2.76, Sr85 2.76, Sr81 2.76"}, "bader_charges_e": {"Sr81": 1.61, "O89": -1.39}, "gap_eV": {"r²SCAN+rVV10": 2.74, "HSE06-D3(BJ)": 3.88}, "band_edges_from_the_vacuum_eV": {"r²SCAN+rVV10": {"highest_filled": -4.13, "lowest_empty": -1.4}, "HSE06-D3(BJ)": {"highest_filled": -4.77, "lowest_empty": -0.89}}, "dipole_e_Å": 0.0}, {"state": "the arriving gas", "is": "a molecule of CF₄", "lengths_Å": {"F98–C97": 1.32}, "bonded_neighbours_Å": {"C97": "F99 1.32, F98 1.32, F101 1.32, F100 1.32", "F98": "C97 1.32"}, "bader_charges_e": {"C97": 2.66, "F98": -0.66}, "homo_lumo_gap_eV": {"r²SCAN+rVV10": 10.81, "HSE06-D3(BJ)": 11.9}}, {"state": "the path's start", "is": "a minimum", "energy_eV": -0.3, "lengths_Å": {"F98–C97": 1.31, "Sr81–F98": 4.06, "O89–C97": 3.26}, "bonded_neighbours_Å": {"Sr81": "8 O at 2.56 to 2.76", "O89": "Ti57 1.92, Sr86 2.76, Sr81 2.76, Sr83 2.76, Sr85 2.76", "C97": "F98 1.31, F100 1.32, F99 1.33, F101 1.33", "F98": "C97 1.31"}, "bader_charges_e": {"Sr81": 1.61, "O89": -1.37, "C97": 2.66, "F98": -0.67, "sum over the atoms from the gas": -0.03}, "gap_eV": {"r²SCAN+rVV10": 2.74, "HSE06-D3(BJ)": 3.88}, "dipole_e_Å": 0.04, "other_bonds_since_the_reactants": "Sr83–F99 and Sr85–F101 formed"}, {"state": "the saddle", "is": "a saddle", "energy_eV": 1.23, "lengths_Å": {"F98–C97": 1.43, "Sr81–F98": 2.73, "O89–C97": 1.81}, "imaginary_wavenumber_per_cm": 378, "bonded_neighbours_Å": {"Sr81": "8 O at 2.55 to 2.90, F98 2.73", "O89": "Ti57 2.15, Sr85 2.67, Sr83 2.67, Sr81 2.90, Sr86 2.91", "C97": "F99 1.40, F101 1.40, F98 1.43, F100 1.48", "F98": "C97 1.43, Sr81 2.73, Sr86 2.75"}, "bader_charges_e": {"Sr81": 1.63, "O89": -1.24, "C97": 2.14, "F98": -0.64, "sum over the atoms from the gas": -0.41}, "gap_eV": {"r²SCAN+rVV10": 2.73, "HSE06-D3(BJ)": 3.88}, "dipole_e_Å": -0.73, "other_bonds_since_the_reactants": "Sr83–F99, Sr85–F101 and Sr86–F98 formed"}, {"state": "the path's end", "is": "a minimum", "energy_eV": -3.35, "lengths_Å": {"F98–C97": 3.99, "Sr81–F98": 2.59, "O89–C97": 1.25}, "stiff_vibrations_per_cm": [1496], "bonded_neighbours_Å": {"Sr81": "O66 2.54, O69 2.55, O91 2.68, O77 2.68, O94 2.70, O74 2.75, O93 2.84, F98 2.59", "O89": "C97 1.25, Sr85 2.60, Sr83 2.67", "C97": "O89 1.25, F100 1.37, F101 1.38, F99 1.45, Sr83 3.20", "F98": "Ti57 2.21, Sr86 2.59, Sr81 2.59, Sr83 3.04, Sr85 3.05"}, "bader_charges_e": {"Sr81": 1.63, "O89": -1.36, "C97": 2.46, "F98": -0.85, "sum over the atoms from the gas": -0.42}, "gap_eV": {"r²SCAN+rVV10": 2.73, "HSE06-D3(BJ)": 3.87}, "dipole_e_Å": -0.9, "other_bonds_since_the_reactants": "Ti57–F98, Sr83–C97, Sr83–F98, Sr83–F99, Sr85–F98 and Sr86–F98 formed, and Ti57–O89, Sr81–O89 and Sr86–O89 parted"}]}, "structures": {"about": "Positions in Å of the reacting groups and the atoms that hold them, with the vacuum along +z. The minima and saddles are r²SCAN+rVV10's. The slab is periodic in its plane, so two bonded atoms may be printed a cell apart.", "the path's start": "Ti57 11.00 0.00 11.92; Sr81 13.76 0.00 13.64; Sr83 8.25 0.00 13.64; Sr85 11.00 2.76 13.64; Sr86 11.00 -2.75 13.64; O89 11.00 0.00 13.83; C97 10.35 0.64 16.96; F98 11.30 -0.27 16.85; F99 9.23 0.21 16.39; F100 10.11 0.88 18.24; F101 10.75 1.77 16.38", "the saddle": "Ti57 11.00 0.00 11.84; Sr81 13.78 0.01 13.68; Sr83 8.24 0.01 13.68; Sr85 10.99 2.75 13.68; Sr86 10.98 -2.78 13.69; O89 10.90 0.11 13.99; C97 11.07 -0.06 15.78; F98 12.07 -1.05 15.52; F99 9.72 -0.44 15.82; F100 11.23 -0.22 17.24; F101 11.42 1.29 15.82", "the path's end": "Ti57 11.01 0.00 11.78; Sr81 13.81 -0.04 13.66; Sr83 8.22 0.06 13.81; Sr85 10.98 2.80 13.81; Sr86 11.05 -2.79 13.65; O89 9.70 1.40 15.59; C97 8.86 1.81 16.41; F98 11.25 -0.23 13.97; F99 7.50 1.39 16.08; F100 8.99 1.37 17.69; F101 8.73 3.19 16.54"}, "run_times": ["search for the step's paths with the learned potential PET-MAD and D3(BJ) (101 atoms): 2,844 s on 16 vCPUs (Intel Xeon).", "starts for a second search with the learned potential PET-MAD and D3(BJ) (101 atoms): 528 s on 8 vCPUs (AMD EPYC).", "searches for saddles and their ends with a learned potential, and not DFT (101 atoms): 274 s on one shared H100.", "r²SCAN+rVV10 relaxation, with the learned potential PET-MAD choosing the steps, 8 runs (96 to 101 atoms): 88 to 217 s each on 16 vCPUs (AMD EPYC 9755, Intel Xeon, Intel Xeon 6975P-C).", "r²SCAN+rVV10 single point, with a search for lower electronic states, 11 runs (96 to 101 atoms): 226 to 500 s each on 16 vCPUs (AMD EPYC, AMD EPYC 9755, Intel Xeon, Intel Xeon 6975P-C).", "r²SCAN+rVV10 relaxation of a molecule in the DFT code, with the learned potential PET-MAD choosing the steps (5 atoms): 15 s on 8 vCPUs (AMD EPYC).", "r²SCAN+rVV10 single point of a molecule in the DFT code, with a search for lower electronic states (5 atoms): 16 s on 8 vCPUs (AMD EPYC).", "r²SCAN+rVV10 search for saddles and their ends in the DFT code, with the learned potential PET-MAD choosing the steps (101 atoms): 2,509 s on 16 vCPUs (Intel Xeon).", "rev-vdW-DF2 single point, with a search for lower electronic states, 2 runs (96 to 101 atoms): 112 to 191 s each on 16 vCPUs (AMD EPYC, AMD EPYC 9755).", "RPBE single point, with a search for lower electronic states, 2 runs (96 to 101 atoms): 116 to 247 s each on 16 vCPUs (AMD EPYC, AMD EPYC 9755).", "HSE06-D3(BJ) single point, with a search for lower electronic states (101 atoms): 36 s on one H100.", "ωB97M-V single point, with a search for lower electronic states (101 atoms): 103 s on one H100.", "rev-vdW-DF2 single point of a molecule in the DFT code, with a search for lower electronic states (5 atoms): 10 s on 8 vCPUs (AMD EPYC).", "RPBE single point of a molecule in the DFT code, with a search for lower electronic states (5 atoms): 5 s on 8 vCPUs (AMD EPYC).", "HSE06-D3(BJ) single point of a molecule in the DFT code, with a search for lower electronic states (5 atoms): 13 s on 8 vCPUs (AMD EPYC).", "ωB97M-V single point of a molecule in the DFT code, with a search for lower electronic states (5 atoms): 56 s on 8 vCPUs (AMD EPYC).", "HSE06-D3(BJ) single point, with a search for lower electronic states (96 atoms): 1,374 s on 16 vCPUs (AMD EPYC).", "a run of the DFT code that needed more memory, 2 runs (96 to 101 atoms): 5,654 to 10,166 s each on 16 vCPUs (AMD EPYC, Intel Xeon).", "ωB97M-V single point, with a search for lower electronic states (96 atoms): 2,396 s on 32 vCPUs (Intel Xeon).", "rev-vdW-DF2 single points on 3 structures in the DFT code, with a search for lower electronic states (101 atoms): 740 s on 16 vCPUs (Intel Xeon).", "RPBE single points on 3 structures in the DFT code, with a search for lower electronic states (101 atoms): 835 s on 16 vCPUs (Intel Xeon).", "HSE06-D3(BJ) single points on 3 structures in the DFT code, with a search for lower electronic states (101 atoms): 5,302 s on 16 vCPUs (Intel Xeon).", "ωB97M-V single points on 3 structures in the DFT code, with a search for lower electronic states (101 atoms): 253 s on one H100.", "r²SCAN+rVV10 force constants by finite differences in the DFT code, 4 runs (96 to 101 atoms): 1,086 to 3,797 s each on 16 vCPUs (AMD EPYC, AMD EPYC 9755, Intel Xeon, Intel Xeon Platinum 8259CL).", "r²SCAN+rVV10 force constants by finite differences in the DFT code (5 atoms): 65 s on 8 vCPUs (AMD EPYC)."]}